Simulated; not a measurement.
{"formula": "RbNbTeO6", "space_group": "Imma", "property": "electric field gradients and quadrupole couplings", "method": {"name": "r²SCAN", "program": "dft", "known_error": "In our tests on 74 crystals, 83 quadrupole couplings of various elements lay typically 10% from the measured ones, and within 25% four times in five, though small ones can be far off."}, "notes": ["The gradients are for atoms at rest. Vzz is the tensor's principal value of largest size. A coupling is the size of eQVzz/h, for the isotope's tabulated quadrupole moment Q (Stone, IAEA, INDC(NDS)-0833, 2021). A site's number counts its element's sites in the structure's order.", "Spin–orbit coupling is left out, which can move the gradients at and beside Te. In our tests it moved some heavy elements' by next to nothing, and Bi's in Bi₂Se₃ by over half.", "The remaining notes are on the crystal's structure and ground state.", "In a wide-gap oxide of Ti, V, Nb, Ta, Mo or W, the gap in r²SCAN is typically 0 to 15% below the measured edge of absorption, by our tests."], "structure": {"cell": {"a": 7.218, "b": 7.333, "c": 10.311}, "sites": [["Rb", "4e", 0, 0.25, 0.6285], ["Nb", "4a", 0, 0, 0], ["Te", "4c", 0.25, 0.25, 0.25], ["O", "4e", 0, 0.25, 0.3207], ["O", "4e", 0, 0.25, 0.9362], ["O", "16j", 0.195, 0.0636, 0.1279]], "relaxed_in": "r²SCAN", "starting_structure": "a calculated one from the Materials Project"}, "values": {"sites": {"Rb": {"Vzz_1e21_V_per_m2": 0.45, "asymmetry": 0.76, "isotope": "87Rb", "quadrupole_coupling_size_MHz": 1.45, "highest_NQR_line_MHz": 0.793}, "Nb": {"Vzz_1e21_V_per_m2": -8.22, "asymmetry": 0.51, "Vzz_axis": "towards a neighbouring O", "isotope": "93Nb", "quadrupole_coupling_size_MHz": 63.6, "highest_NQR_line_MHz": 10.4}, "Te": {"Vzz_1e21_V_per_m2": 11.0, "asymmetry": 0.38}, "O1": {"Vzz_1e21_V_per_m2": 13.5, "asymmetry": 0.65, "isotope": "17O", "quadrupole_coupling_size_MHz": 8.38, "highest_NQR_line_MHz": 2.35}, "O2": {"Vzz_1e21_V_per_m2": -0.47, "asymmetry": 0.67, "isotope": "17O", "quadrupole_coupling_size_MHz": 0.29, "highest_NQR_line_MHz": 0.081}, "O3": {"Vzz_1e21_V_per_m2": 11.3, "asymmetry": 0.13, "isotope": "17O", "quadrupole_coupling_size_MHz": 7.02, "highest_NQR_line_MHz": 2.1}}}, "ground_state": {"method": "r²SCAN", "program": "dft", "energy_above_hull_meV_per_atom": 0, "magnetic_order": "none"}, "notes_on_the_results": {"notes": ["By Löwdin's projections, Nb's d orbitals hold 3.00 electrons, and dxy + dx²−y² − (dxz + dyz)/2 − dz² is −0.07, with z along the axis of Vzz. These counts move charge from anions to cations, so they compare only between sites with like neighbours, and to about 0.03 electron. A positive imbalance makes Vzz more positive, but uneven p orbitals, which aren't counted, often outweigh it."]}, "run_times": {"this_property": ["r²SCAN single point with electric field gradients (18 atoms, 5×5×5 k-mesh): 27 s on 4 vCPUs (Intel Xeon).", "r²SCAN single point (18 atoms, 5×5×5 k-mesh): 35 s on 4 vCPUs (Intel Xeon).", "Together these used 4.1 vCPU-minutes."]}}